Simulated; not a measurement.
{"formula": "C10H2Ag4O8", "space_group": "P2_1/c", "property": "effective masses", "method": {"name": "r²SCAN+rVV10 without spin–orbit coupling or phonons, as the bare bands' conductivity masses, averaged over each edge's carriers at 300 K", "program": "The DFT code and BoltzTraP2 26.3.1"}, "notes": ["A carrier's mass is the harmonic mean over directions.", "The distance to the next band is the least at one k-point, among the states within 0.1 eV of the edge.", "Coordinates of k are in the reciprocal axes of the conventional cell.", "The remaining notes are on the crystal's structure and ground state.", "r²SCAN+rVV10 puts Cu's and Ag's filled d levels too high, so such a compound's gap is typically 0.8 to 1.5 eV too narrow, and can close."], "caution": "Some of these results are doubtful; see the notes after them.", "values": {"electron_mass_mₑ": 5.1, "electron_masses_by_direction_mₑ": {"along b": 3.7, "at 12° from a": 4.0, "at 12° from the normal to the ab plane": 15}, "electron_density_of_states_mass_mₑ": 7.1, "effective_density_of_conduction_states_at_300_K_per_cm3": 4.7e+20, "conduction_bottom_at": "near k = (0, 0.42, 0)", "distance_to_the_next_conduction_band_eV": 0.0, "hole_mass_mₑ": 2.4, "hole_masses_by_direction_mₑ": {"along [101]": 1.2, "along b": 3.9, "at 12° from [10−1]": 5.8}, "hole_density_of_states_mass_mₑ": 2.6, "effective_density_of_valence_states_at_300_K_per_cm3": 1.1e+20, "valence_top_at": "zone-boundary point k = (0.5, 0, 0)", "distance_to_the_next_valence_band_eV": 0.09}, "structure": {"cell": {"a": 8.353, "b": 6.134, "c": 10.649, "beta": 87.43}, "sites": [["Ag", "4e", 0.0797, 0.0484, 0.2115], ["Ag", "4e", 0.1472, 0.6669, 0.0651], ["H", "4e", 0.379, 0.1948, 0.6247], ["C", "4e", 0.193, 0.1689, 0.9377], ["C", "4e", 0.3248, 0.6994, 0.3007], ["C", "4e", 0.3504, 0.0798, 0.9721], ["C", "4e", 0.4196, 0.5905, 0.3998], ["C", "4e", 0.4308, 0.1692, 0.0719], ["O", "4e", 0.1011, 0.2407, 0.5215], ["O", "4e", 0.1571, 0.1479, 0.8247], ["O", "4e", 0.2158, 0.6724, 0.8432], ["O", "4e", 0.357, 0.66, 0.1872]], "relaxed_in": "r²SCAN+rVV10", "starting_structure": "a measured one from the Crystallography Open Database"}, "ground_state": {"method": "r²SCAN+rVV10", "program": "dft", "energy_above_hull_meV_per_atom": 231, "magnetic_order": "none"}, "notes_on_the_results": {"notes": ["The remaining notes are on the crystal's structure and ground state.", "Its volume ends 5% smaller than in the measured structure from which it began."], "on_the_method": {"known_error": "We have no test on bands as narrow as its electrons', whose masses depend strongly on the functional, and whose real carriers often hop as small polarons, while in our tests the holes' masses of nine semiconductors were 13% off HSE06's."}}, "run_times": {"this_property": ["r²SCAN+rVV10 single point with band energies, 7 runs (48 atoms, 18 k-points): from 9 s (bands at 1 k-point) to 93 s (bands at 320 k-points) on 16 vCPUs (AMD EPYC), summing to 6.2 min.", "BoltzTraP2, band interpolation and Boltzmann transport (48 atoms, 9 bands, 499 irreducible k-points): 14 s on 4 vCPUs (AMD EPYC).", "Together these used 99 vCPU-minutes."]}}